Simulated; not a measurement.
{"formula": "CeCrS3", "space_group": "Pnma", "property": "a calculation that gave no result", "of": {"calculation": "an absorption spectrum", "settings": {"gap": "HSE06", "wavelength": 589, "thickness": 500}}, "method": {"name": "an absorption spectrum, for the crystal as relaxed in r²SCAN", "program": "dft"}, "notes": ["The remaining notes are on the crystal's structure and ground state.", "The measured crystal that matches it was made under high pressure, and may be only metastable at normal pressure.", "r²SCAN leaves the 4f electron of trivalent Ce at the Fermi level, which can make an insulator a metal. A partly filled 4f shell has several states in r²SCAN, and a calculation can end in one that is up to 0.1 eV per atom above the lowest.", "Beside the open 4f shell of trivalent Ce, Eu or Yb, the gap in r²SCAN usually opens at the 4f levels, and was 4 to 8 times too narrow in our tests on five oxides.", "r²SCAN can choose the wrong magnetic order, or give one to a crystal that really has none."], "caution": "The crystal's structure or ground state is in some doubt; see the notes after the results.", "structure": {"cell": {"a": 7.835, "b": 3.785, "c": 13.116}, "sites": [["Ce", "4c", 0.0868, 0.25, 0.1716], ["Cr", "4c", 0.3417, 0.25, 0.9475], ["S", "4c", 0.1963, 0.25, 0.7881], ["S", "4c", 0.3367, 0.25, 0.506], ["S", "4c", 0.4852, 0.25, 0.1073]], "relaxed_in": "r²SCAN", "starting_structure": "a measured one from the Crystallography Open Database"}, "ground_state": {"method": "r²SCAN", "program": "dft", "energy_above_hull_meV_per_atom": 0, "magnetic_order": "ferrimagnetic", "kind_of_order_is_decided_in_this_method": false}, "notes_on_the_results": {"notes": ["The electrons settled in another state when the spectrum was calculated.", "The remaining notes are on the crystal's structure and ground state.", "The magnetic order is undecided, since the lowest states are too close to rank with confidence.", "Relaxing the crystal in its magnetic order failed or led to another order, so its structure is not its own minimum.", "A distortion to a lower symmetry shifts atoms by up to 0.02 Å, which is averaged out in the structure that is given."]}, "run_times": {"this_calculation": ["r²SCAN single point with independent-particle optics, with its SCF unconverged, 2 runs (20 atoms, 112 k-points, 144 empty bands, spin-polarised): 14 to 23 min each on 16 vCPUs (AMD EPYC).", "r²SCAN single point with independent-particle optics (20 atoms, 112 k-points, 144 empty bands, spin-polarised): 65 min on 32 vCPUs (Intel Xeon).", "Together these used 45 vCPU-hours."]}}